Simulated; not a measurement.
{"formula": "C14H14CuN4O6", "space_group": "P-1", "property": "Bader charges", "method": {"name": "r²SCAN+rVV10, with Bader's analysis of the density", "program": "our DFT code", "known_error": "In our tests on over 100 crystals, our DFT code's and VASP's mean charges of an element differed by 0.01 e in the median, and by about 0.3 e at most, in perchlorates, where our DFT code's match a calculation with all the electrons."}, "notes": ["Sites are numbered by element in the order of the structure's list, and are given only where an element's atoms differ by 0.05 e or more.", "A Bader charge is not an oxidation state: in a salt it's usually smaller, and in an alloy it also counts how the atoms share the space.", "Our own script averages the atoms' charges, and gives any maximum of the density on a bond between two like atoms of a non-metal or metalloid to those atoms.", "The remaining notes are on the crystal's structure and ground state.", "r²SCAN binds monovalent Cu in oxides too weakly against divalent Cu and the metal, by about 0.1 eV for each Cu atom in our test against measurement. So it makes Cu₂O unstable against CuO and Cu, though the real one is stable.", "Without a U, the gap in r²SCAN+rVV10 of a compound with moments on an open d shell can be several times too narrow.", "r²SCAN+rVV10 can choose the wrong magnetic order, or give one to a crystal that really has none."], "caution": "The crystal's structure or ground state is in some doubt; see the notes after the results.", "structure": {"cell": {"a": 5.875, "b": 7.974, "c": 8.51, "alpha": 78.41, "beta": 76.12, "gamma": 88.71}, "sites": [["Cu", "1a", 0, 0, 0], ["C", "2i", 0.1038, 0.7421, 0.5187], ["C", "2i", 0.1167, 0.3458, 0.9637], ["C", "2i", 0.1386, 0.6591, 0.9383], ["C", "2i", 0.2388, 0.5037, 0.9009], ["C", "2i", 0.2643, 0.9173, 0.249], ["C", "2i", 0.474, 0.5067, 0.8099], ["C", "2i", 0.4734, 0.1804, 0.5735], ["O", "2i", 0.0664, 0.9248, 0.2164], ["O", "2i", 0.2093, 0.2055, 0.9456], ["O", "2i", 0.245, 0.7994, 0.8953], ["N", "2i", 0.2955, 0.8362, 0.3931], ["N", "2i", 0.3332, 0.4914, 0.2657], ["H", "2i", 0.0431, 0.2711, 0.5347], ["H", "2i", 0.0504, 0.8091, 0.6213], ["H", "2i", 0.1621, 0.6149, 0.5643], ["H", "2i", 0.3494, 0.0901, 0.6649], ["H", "2i", 0.4209, 0.9793, 0.1607], ["H", "2i", 0.4138, 0.3107, 0.577], ["H", "2i", 0.4831, 0.1576, 0.4499]], "relaxed_in": "r²SCAN+rVV10", "starting_structure": "a measured one from the Crystallography Open Database"}, "values": {"mean_charges_e": {"Cu": 1.29, "C": 0.72, "O": -1.19, "N": -1.3, "H": 0.07}, "charges_of_unlike_sites_e": {"C1": 0.33, "C2": 0.89, "C3": 0.97, "C4": 0.1, "C5": 1.49, "C6": 0.93, "C7": 0.33, "H1": 0.08, "H2": 0.05, "H3": 0.06, "H4": 0.09, "H5": 0.13, "H6": 0.05, "H7": 0.05}, "mean_basin_volumes_Å3": {"Cu": 9.2, "C": 8.4, "O": 15.7, "N": 16.7, "H": 6.3}}, "ground_state": {"method": "r²SCAN+rVV10", "program": "our DFT code", "energy_above_hull_meV_per_atom": 275, "magnetic_order": "ferromagnetic", "kind_of_order_is_decided_in_this_method": false}, "notes_on_the_results": {"notes": ["The remaining notes are on the crystal's structure and ground state.", "Its volume ends 6% smaller than in the measured structure from which it began. The calculation leaves out thermal and zero-point expansion.", "The magnetic order is undecided, since the lowest states are too close to rank with confidence.", "The gap depends on the order: in r²SCAN+rVV10 and on the same k-points, another state, with opposed spins and no net moment, has a gap that is 0.13 eV wider."]}, "run_times": {"this_property": ["Our DFT code, r²SCAN+rVV10 single point with Bader charges (39 atoms, 120 k-points, spin-polarised): 84 s on 16 vCPUs (AMD EPYC)."]}}